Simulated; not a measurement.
{"formula": "Co3Ge2", "space_group": "R-3m", "property": "surface energy and work function", "of": {"face": "(0 0 0 1)", "terminations": ["3 Co, with Ge at 0.23 Å beneath it as cut", "2 Ge, with 3 Co at 1.93 Å beneath it as cut"]}, "method": {"name": "r²SCAN on a slab", "program": "dft", "known_error": "In our r²SCAN tests on four faces of Fe and Ni, work functions were 0.25 to 1.0 eV too low, and Fe's mean surface energy matched measurement; other magnets' are untested."}, "notes": ["The slab was started in the crystal's magnetic order, and no other was tried at the face.", "The surface stress is rough: in our test on one face of a metal, it went from 0.8 to 1.9 N/m with the mesh and the thickness.", "The moments are sizes, for each element's outermost atoms, however deep those lie. Each is within a sphere whose radius is about 0.4 of its atom's shortest bond, so a change in that bond at the face changes the value by that alone.", "The cut breaks 28.4 Co–Ge (2.39 to 2.42 Å) bonds per nm², for the two new faces together.", "The slab's two sides differ, so its energy and stress are their means, and any pair of numbers is in the order of the terminations.", "The slab is bare and stoichiometric. A learned potential (PET-OMat) chose its cut and starting positions, from which r²SCAN relaxed it, with its middle held. A reconstruction may have been missed, and no other thickness was tried.", "The remaining notes are on the crystal's structure and ground state.", "r²SCAN puts the magnetic metals Cr, Fe and Co too low in energy beside many of their compounds, so one that has been made can seem unstable, most of all where that element is among its competing phases.", "r²SCAN can give a metal moments that are too large, or that the real one lacks, and can choose the wrong order."], "caution": "The crystal's structure or ground state is in some doubt; see the notes after the results.", "structure": {"cell": {"a": 4.943, "c": 18.397}, "sites": [["Co", "18h", 0.1656, 0.8344, 0.4384], ["Ge", "6c", 0, 0, 0.1176], ["Ge", "6c", 0, 0, 0.3321]], "relaxed_in": "r²SCAN", "starting_structure": "a calculated one from the Open Quantum Materials Database", "slab": {"atoms": 20, "thickness_A": 12.3, "surface_cell": {"a": 4.94, "b": 4.94, "gamma": 120.0}}}, "values": {"mean_surface_energy_J_per_m2": 1.37, "work_function_eV": [4.76, 5.06], "mean_tensile_surface_stress_averaged_over_directions_N_per_m": 1.8, "outer_atoms_move_out_from_slab_middle_A": [{"Co": -0.12}, {"Ge": 0.02}], "moment_within_spheres_of_topmost_atoms_μB": [{"Co": 1.88}, {"Co": 1.06}], "their_moment_within_spheres_in_the_crystal_μB": [{"Co": 1.14}, {"Co": 1.14}]}, "ground_state": {"method": "r²SCAN", "program": "dft", "energy_above_hull_meV_per_atom": 59, "magnetic_order": "antiferromagnetic"}, "notes_on_the_results": {"notes": ["The remaining notes are on the crystal's structure and ground state.", "Learned potentials relaxed some other structures of this formula and put them higher, and DFT didn't calculate them, so one may still be lower."]}, "run_times": {"this_property": ["The learned potential PET-OMat, first guess at the structure, which DFT may not use (20 atoms): 11 s on 4 vCPUs (AMD EPYC).", "The learned potential PET-OMat, screening and relaxations of candidate slabs, 3 runs (at most 96 atoms): from 47 s (1 face) to 91 s (7 faces) on 16 vCPUs (AMD EPYC), summing to 3.1 min.", "r²SCAN relaxation in a fixed cell, 3 runs (spin-polarised, cell with vacuum): from 51 s (20 atoms, 64 k-points, 5 steps) to 3.9 min (60 atoms, 24 k-points, 4 steps) on 16 vCPUs (Intel Xeon), summing to 8.4 min.", "r²SCAN single point, 6 runs (spin-polarised): from 87 s (20 atoms, 121 k-points, cell with vacuum) to 5.6 min (20 atoms, 748 k-points) on 16 vCPUs (Intel Xeon), summing to 22 min.", "Together these used 8.9 vCPU-hours.", "These runs were for 3 cuts of its faces together."]}}